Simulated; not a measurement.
{"formula": "BiCu2F8", "space_group": "I422", "property": "band gap", "method": {"name": "HSE06, without phonons or spin–orbit coupling", "program": "dft", "known_error": "In our tests HSE06 and r²SCAN disagreed on which magnets are half-metals, as on Co₂MnSi and Co₂FeSi, and we have no test of one spin's gap against measurement."}, "notes": ["HSE06 exaggerates a metal's splitting of the spins, and can make a half-metal of one that really has no such gap, or no moments.", "The calculation keeps the crystal's symmetry, so it could miss a gap that needs orbitals or charges to order, or atoms to pair.", "The remaining notes are on the crystal's structure and ground state.", "Without a U, r²SCAN can turn an insulating oxide or halide with moments into a metal.", "r²SCAN can give a metal moments that are too large, or that the real one lacks, and can choose the wrong order."], "values": {"band_gap_eV": 0.0, "gap_of_one_spin_eV": 4.31, "sizes_of_the_largest_moments_within_atomic_spheres_μB": {"Cu": 0.62}}, "structure": {"cell": {"a": 5.418, "c": 10.357}, "sites": [["Bi", "2a", 0, 0, 0], ["Cu", "4d", 0, 0.5, 0.25], ["F", "16k", 0.158, 0.3163, 0.8724]], "relaxed_in": "r²SCAN", "starting_structure": "a calculated one from the Alexandria database"}, "ground_state": {"method": "r²SCAN", "program": "dft", "energy_above_hull_meV_per_atom": 77, "band_gap_eV": 0.0, "band_gap_with_spin_orbit_eV": 0.0, "magnetic_order": "ferromagnetic"}, "notes_on_the_results": {"notes": ["It is a half-metal in HSE06: the minority spin has a gap of 4.31 eV, with the Fermi level about 0.6 eV above the gap's lower edge.", "In r²SCAN it is a half-metal too.", "The remaining notes are on the crystal's structure and ground state.", "The ground state's Fermi level lies about 0.4 eV below a gap of about 0.7 eV, with 1 hole between them for every 11 atoms."]}, "run_times": {"this_property": ["HSE06 single point with band energies, 2 runs (11 atoms, 5×5×5 k-mesh, bands at 8 k-points, spin-polarised): 4.1 to 4.3 min each on 16 vCPUs (AMD EPYC).", "PBEsol+U single point, 2 runs (11 atoms, 16 k-points, spin-polarised): 6 to 7 s each on 4 vCPUs (AMD EPYC).", "PBEsol+U search for the lowest filling of the orbitals (11 atoms, 16 k-points, spin-polarised, light settings): 23 s on 4 vCPUs (Intel Xeon).", "Together these used 2.3 vCPU-hours."]}}